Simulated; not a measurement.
{"material": "amorphous Hf₃₉La₂₆Al₂₄Ta₁₁ oxide", "family": "amorphous high-κ oxides", "design": {"base": "Hf", "second": "Al", "second_percent": 24, "third": "Ta", "third_percent": 11, "fourth": "La", "fourth_percent": 26, "nitrogen": 0}, "nominal_atomic_percent": {"Al": 8.56, "Hf": 13.9, "La": 9.27, "O": 64.35, "Ta": 3.92}, "method": "One cell of this glass, which learned potentials quenched from the melt and DFT then relaxed. One cell's values scatter about the glass's. Springs kept the hot anions from pairing. So fast a quench leaves more disorder than a real glass has, and the composition may really crystallise or unmix. VASP then calculated the cells in r²SCAN+rVV10 at one k-point, without spin. A learned potential proposes how the ions follow a strain or a field, and directions in which it slides are pinned. That can leave one cell's modulus a fifth too high. The moduli are Voigt's averages, an upper bound. Neighbours are counted within 1.32 times the cation's usual distance to its three nearest anions, and their means are over the cations. The mean bond length averages each kind of bond's median. The formation energy is from the elements' crystals and molecules, with no correction. The electrons' responses are plain r²SCAN's. The spectrum is of independent electrons on a finer mesh, with the empty bands raised by HSE06's shift. Tauc's line is fitted where α is 30,000 to 200,000 per cm, and no gap is given where it ends well below the cells' lowest transitions. The index is at 633 nm, from ε∞ in a finite field, with that spectrum's dispersion.", "check_against_measurements": {"summary": "Against measurements on dense films and bulk glasses of oxides and oxynitrides, this method's mean error, and its root-mean-square error in a change, were: density 1% low and 5% (45 cases); Young's modulus 18% low and 21% (29 cases); index 1% high and 3% (34 cases); dielectric constant κ 3% low and 37% (76 cases); Tauc gap 13% low and 23% (31 cases, and 1 with no value). Over amorphous materials of all sorts, they were 1% high and 2% for 50 bond lengths, and 1% high and 13% for 53 coordination numbers. No formation energy or thermal conductivity was compared.", "properties": {"density": {"bar": "met", "least_change_taken_as_resolved": "12%"}, "Young's modulus": {"bar": "missed, with an error in a change of 21% (23% among films), against a bar of 11% and 64% for predicting no change", "least_change_taken_as_resolved": "26%"}, "refractive index": {"bar": "missed, with an error in a change of 4.1% among films, against a bar of 3.5% and 19% for predicting no change", "least_change_taken_as_resolved": "7%"}, "dielectric constant κ": {"bar": "missed, with an error in a change of 37% (45% among films), against a bar of 15% and 90% for predicting no change", "least_change_taken_as_resolved": "57%"}, "Tauc gap": {"bar": "missed, with an error in a change of 23%, against a bar of 9% and 39% for predicting no change", "least_change_taken_as_resolved": "26%"}, "mean bond length": {"bar": "missed, with an error in a change of 2.7% among films, against a bar of 2% and 22% for predicting no change", "least_change_taken_as_resolved": "4%"}, "mean coordination number": {"bar": "missed, with an error in a change of 13% (15% among films), against a bar of 10% and 69% for predicting no change", "least_change_taken_as_resolved": "17%"}}}, "atoms_in_the_cell": {"Al": 9, "Hf": 14, "La": 9, "O": 65, "Ta": 4}, "density_g_per_cm3": 6.967, "youngs_modulus_gpa": 106.551, "mean_coordination": 5.972, "mean_bond_length_angstrom": 2.168, "formation_energy_ev_per_atom": -3.546, "static_dielectric_constant": 17.978, "refractive_index": 1.976, "tauc_gap_ev": 5.526, "bulk_modulus_gpa": 88.793, "shear_modulus_gpa": 40.981, "electronic_dielectric_constant": 3.796, "hse06_gap_between_levels_at_gamma_ev": 5.403, "failures": [], "structure_from_the_learned_potential": {"cubic_cell_side_angstrom": 11.149, "positions_angstrom": {"Al": [[6.767, 0.349, 5.698], [6.022, 2.198, 3.816], [0.642, 2.598, 7.501], [4.274, 0.006, 4.619], [0.903, 6.917, 6.699], [6.433, 3.53, 9.389], [11.071, 2.617, 2.971], [10.82, 10.531, 8.562], [7.834, 9.799, 8.095]], "Hf": [[3.98, 1.448, 7.629], [9.604, 4.213, 8.824], [5.378, 9.949, 9.969], [4.731, 5.351, 3.013], [10.275, 3.82, 5.312], [8.368, 1.132, 10.319], [7.662, 7.49, 1.268], [8.716, 6.542, 6.069], [1.951, 9.995, 6.065], [10.024, 7.347, 9.505], [10.606, 5.054, 1.345], [2.71, 2.704, 4.758], [6.45, 6.823, 9.436], [2.113, 8.493, 9.441]], "La": [[0.816, 2.143, 10.658], [6.333, 4.125, 6.264], [4.656, 7.719, 6.322], [9.93, 10.188, 5.02], [1.756, 6.408, 3.906], [4.321, 8.595, 1.841], [7.183, 3.985, 1.321], [3.038, 4.657, 8.148], [4.417, 1.621, 0.518]], "O": [[10.047, 2.95, 7.182], [3.613, 10.766, 2.81], [5.611, 10.679, 0.629], [0.263, 6.774, 2.115], [1.069, 10.581, 4.233], [4.342, 1.766, 3.971], [0.319, 8.119, 10.825], [5.074, 3.041, 8.421], [8.363, 0.165, 0.83], [1.493, 1.818, 3.162], [2.886, 8.936, 7.656], [7.961, 10.554, 6.529], [2.034, 1.799, 8.227], [9.125, 8.114, 5.105], [6.653, 2.314, 10.644], [10.287, 5.542, 10.436], [6.735, 6.523, 6.158], [2.232, 0.869, 0.813], [6.509, 1.678, 2.208], [5.008, 6.11, 8.248], [8.552, 11.056, 3.462], [2.851, 0.752, 5.808], [1.138, 3.276, 5.954], [1.367, 4.421, 0.847], [4.225, 6.935, 4.117], [3.13, 3.405, 10.38], [6.571, 5.016, 10.359], [0.077, 10.556, 1.588], [6.978, 2.036, 5.287], [1.861, 8.895, 2.24], [7.254, 10.948, 9.297], [0.026, 4.397, 3.433], [4.399, 0.42, 9.368], [0.53, 3.806, 8.839], [3.048, 4.421, 3.814], [5.861, 7.892, 10.989], [8.732, 5.696, 1.613], [6.221, 6.278, 2.012], [0.983, 8.253, 5.553], [3.297, 6.332, 1.749], [2.788, 6.238, 10.083], [10.088, 2.136, 4.306], [0.605, 7.325, 8.362], [0.196, 10.802, 6.913], [6.766, 9.026, 2.267], [10.821, 5.823, 6.029], [9.494, 9.248, 8.542], [9.16, 3.037, 10.299], [6.045, 10.972, 4.116], [10.162, 0.76, 9.428], [1.102, 10.13, 9.44], [7.658, 3.803, 8.166], [4.596, 4.09, 1.264], [9.391, 8.487, 1.779], [8.98, 6.225, 8.139], [10.424, 2.955, 1.39], [6.427, 8.696, 8.39], [2.494, 6.192, 6.454], [8.257, 7.495, 10.461], [5.222, 0.295, 6.52], [8.51, 4.722, 5.25], [3.616, 9.093, 10.596], [3.9, 3.205, 6.32], [3.716, 9.527, 5.131], [6.061, 3.975, 3.687]], "Ta": [[0.068, 8.621, 1.444], [1.752, 11.041, 2.498], [7.199, 10.912, 2.297], [3.031, 5.0, 0.323]]}}, "structure_relaxed_by_dft": {"cubic_cell_side_angstrom": 11.111, "positions_angstrom": {"Al": [[6.754, 0.352, 5.673], [5.996, 2.177, 3.794], [0.601, 2.51, 7.478], [4.263, 0.013, 4.603], [0.883, 6.907, 6.679], [6.402, 3.524, 9.364], [11.016, 2.613, 2.977], [10.8, 10.515, 8.534], [7.827, 9.772, 8.046]], "Hf": [[3.978, 1.42, 7.624], [9.556, 4.206, 8.805], [5.39, 9.854, 9.93], [4.704, 5.316, 2.984], [10.232, 3.804, 5.319], [8.337, 1.124, 10.267], [7.646, 7.467, 1.283], [8.656, 6.519, 6.052], [1.96, 9.971, 6.059], [9.994, 7.341, 9.475], [10.581, 5.037, 1.343], [2.682, 2.702, 4.739], [6.545, 6.768, 9.323], [2.103, 8.457, 9.431]], "La": [[0.808, 2.139, 10.626], [6.281, 4.105, 6.25], [4.633, 7.679, 6.3], [9.924, 10.172, 4.998], [1.77, 6.443, 3.872], [4.33, 8.536, 1.811], [7.192, 3.964, 1.319], [2.976, 4.6, 8.091], [4.419, 1.588, 0.515]], "O": [[9.98, 2.913, 7.166], [3.622, 10.73, 2.791], [5.628, 10.619, 0.621], [0.269, 6.747, 2.09], [1.078, 10.568, 4.232], [4.311, 1.772, 3.942], [0.298, 8.106, 10.794], [5.039, 3.02, 8.415], [8.357, 0.146, 0.809], [1.481, 1.818, 3.154], [2.884, 8.922, 7.646], [7.967, 10.546, 6.494], [2.04, 1.782, 8.194], [9.08, 8.102, 5.114], [6.634, 2.295, 10.601], [10.256, 5.527, 10.383], [6.674, 6.489, 6.104], [2.235, 0.88, 0.819], [6.494, 1.672, 2.184], [5.043, 6.039, 8.212], [8.532, 11.025, 3.453], [2.848, 0.755, 5.782], [1.135, 3.259, 5.968], [1.356, 4.376, 0.84], [4.208, 6.924, 4.073], [3.102, 3.37, 10.321], [6.622, 5.003, 10.331], [0.086, 10.545, 1.557], [6.946, 2.04, 5.271], [1.841, 8.866, 2.265], [7.234, 10.892, 9.262], [0.023, 4.391, 3.446], [4.401, 0.38, 9.34], [0.509, 3.753, 8.804], [3.024, 4.42, 3.802], [5.884, 7.862, 10.884], [8.712, 5.691, 1.611], [6.181, 6.27, 1.99], [0.937, 8.255, 5.544], [3.264, 6.301, 1.725], [2.754, 6.216, 10.019], [10.06, 2.11, 4.32], [0.608, 7.309, 8.339], [0.228, 10.852, 6.899], [6.725, 8.986, 2.287], [10.733, 5.792, 6.12], [9.487, 9.23, 8.49], [9.127, 3.04, 10.28], [6.027, 10.973, 4.083], [10.138, 0.787, 9.38], [1.102, 10.104, 9.429], [7.624, 3.769, 8.134], [4.584, 4.074, 1.234], [9.355, 8.467, 1.886], [8.77, 6.261, 8.175], [10.333, 2.96, 1.416], [6.434, 8.652, 8.307], [2.478, 6.197, 6.418], [8.286, 7.547, 10.48], [5.205, 0.278, 6.482], [8.469, 4.707, 5.22], [3.608, 9.039, 10.589], [3.898, 3.192, 6.295], [3.698, 9.494, 5.105], [6.038, 3.953, 3.654]], "Ta": [[0.047, 8.606, 1.457], [1.756, 11.002, 2.487], [7.181, 10.871, 2.273], [3.018, 4.968, 0.293]]}}, "run_times": ["melt and quench on the learned potential PET-MAD-S 1.6, 6 runs (101 atoms): 4,289 to 8,013 s each on 4 vCPUs (AMD EPYC, Intel Xeon).", "r²SCAN+rVV10 relaxation in VASP, 6 runs (101 atoms): 642 to 8,256 s each on 16 vCPUs (AMD EPYC, Intel Xeon).", "r²SCAN response to a field in VASP, 4 runs (101 atoms): 1,807 to 3,430 s each on 16 vCPUs (AMD EPYC).", "r²SCAN+rVV10 force constants in VASP, 4 runs (101 atoms): 665 to 1,627 s each on 16 vCPUs (AMD EPYC, Intel Xeon).", "r²SCAN+rVV10 elastic constants in VASP, 6 runs (101 atoms): 1,183 to 2,540 s each on 16 vCPUs (AMD EPYC, Intel Xeon).", "HSE06 levels in VASP, 4 runs (101 atoms): 263 to 385 s each on 16 vCPUs (AMD EPYC, Intel Xeon).", "r²SCAN optical spectrum in VASP, 4 runs (101 atoms): 760 to 1,171 s each on 16 vCPUs (AMD EPYC, Intel Xeon).", "r²SCAN response to a field in VASP (again, by damped steps, as the Born charges had missed their sum rule) (101 atoms): 2,490 s on 16 vCPUs (AMD EPYC)."]}